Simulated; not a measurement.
{"fragment": "Sc(acac)3", "formula": "ScC15H21O6", "covered_by": "CH3*, 10 in the cell, or 4.9 a nm²", "abbreviations": {"acac": "acetylacetonate, C5H7O2"}, "face": "Al₃Sc(111)", "about": "Part of a network of reactions for the thermal atomic layer deposition of Al3Sc on itself. The slab was cut from the crystal at rev-vdW-DF2's lattice (a = 4.094 Å), and is 7.3 Å thick, with its lowest 50% of atoms held and Al and Sc outermost. In rev-vdW-DF2 it had the lowest surface energy of 9 endings of 5 low-index faces that aren't polar, each in its smallest cell, at chemical potentials midway between those of the film's equilibria with its two neighbouring solids. In rev-vdW-DF2's tests of this slab with Cl, CO and an adatom, a finer k-mesh than the energies' moved an energy of adsorption by up to 0.03 eV (2.3%), a wider cell (where the site was the same) by 0.04 eV (2.8%), and more held layers by 0.11 eV (7.6%), where the percentages are of those energies' mean size.", "method": "Plane-wave PAW DFT in our DFT code. rev-vdW-DF2 made the structures and vibrations, from starts that learned potentials proposed, and r²SCAN+rVV10, optB88-vdW and RPBE are single points on those structures. optB88-vdW is close kin to rev-vdW-DF2, so their agreement shows little. RPBE has no dispersion, so it binds large fragments too weakly, to the slab and to each other. A star marks what is adsorbed. Energies are electronic, with no zero-point energy unless they say so. PET-MAD ran with D3 dispersion. The slab is Al84Sc28, with its lowest 56 atoms held, in a cell of 2.03 nm² by 30 Å, with a dipole correction. Its k-mesh is 2×2 shifted for structures and 2×2 shifted for energies, which are extrapolated from a Gaussian smearing of 0.2 eV. Each energy had a search for lower electronic states. rev-vdW-DF2's also tested for a magnet, and the other methods have spin only where it found one. In a bond or a structure the slab's atoms are marked (s) and the layer's (l), and z is from the slab's highest atom under the layer alone. Atoms count as bonded within 1.22 times the sum of their covalent radii plus 0.1 Å, and hollows of different stacking aren't told apart. Wavenumbers are with the slab held still, so by the reduced mass the stretch of a bond to one of its atoms is too low, by up to about half where that atom is much the lighter. The layer is held still too, so the stretch of a heavy atom's bond to one of its light atoms can be several times too low. The layer's copies are spectators, and whatever the equation names is added to them. Every structure has that same count, which stay whole on the slab but are arranged anew, and its energy is taken against the layer alone, as its own search arranged it, which needn't be the lowest way. What is added can squeeze the spectators into the rest of a small cell, which can cost more than on a wide face at this coverage. Only a metal atom that is added, bare or in a complex, may bond to spectators, and not if one of its ligands is their like. Any other bond to one counts as another species, and so as another step. Whether such a layer would form, or last at a process's temperature, isn't tested here.", "the_layer_alone_in_rev-vdW-DF2": {"copies_by_their_bonds": {"C to 1 Al and 1 Sc": 6, "C to 1 Al and 1 Sc; H to 1 Sc": 4}}, "known_errors": ["Against 9 binding energies of H, O and small molecules on Ru, Rh and Ir, derived from measurements, the mean absolute error was 0.33 eV (29% of the mean size) in rev-vdW-DF2, 0.49 (43%) in r²SCAN+rVV10, 0.33 (29%) in optB88-vdW and 0.29 (25%) in RPBE. In rev-vdW-DF2, all of them were too strong. RPBE's error is mostly that of NH₃ and two alkanes, which it binds too weakly or not at all. In rev-vdW-DF2, 7 differences between them of over 0.2 eV (0.61 on average) were 25% off, and 100% had the right sign. So rev-vdW-DF2 missed our pass mark (0.2 eV and 25%, with differences under 50% off and 85% right in sign). Trends between faces are barely tested. No measured case had a halogen, a precursor or a large ligand, or was on Mo or a compound.", "In all 26 whole reactions that were checked against tabulated enthalpies (of metal halides, carbonyls and RuO₄), all four methods put the way from the gaseous precursor to the film too far uphill, by a mean 1.6 to 1.9 eV a molecule (47% to 57% of the mean size). Their spread doesn't show this error, and how it's shared among the steps is unknown.", "That check is of clean faces. Among spectators only two values were checked, water's binding among O on Ru and CO's barrier to burning among O on Rh (with 0.44 of a layer, against the measured 0.5), and the mean absolute error was 0.18 eV (20% of the mean size) in rev-vdW-DF2, 0.33 (37%) in r²SCAN+rVV10, 0.18 (21%) in optB88-vdW and 0.27 (30%) in RPBE. These are too few for a pass.", "A lower arrangement may exist. A fragment that is no step's reactant has seldom had such a start.", "Of 161 random states and tops on covered faces, a search twice as long from another seed found one lower by over 0.1 eV for 29 (18%), by 1.12 eV at most, and only a higher one for 25. It found one for 1 of the 2 that had none.", "In 14 random cases with no spin in the narrower cells, VASP's r²SCAN+rVV10 gave the saddles' heights over their two ends within 0.008 eV of this program's on average (1.0% of their mean size), and 0.04 eV at worst."], "search": "The learned potential PET-MAD relaxed 56 starts, and then 48 changes to the lowest. The starts brought the free molecule down onto the layer or into a hole in it, or took its poses from the clean face, so a lower form may lie behind a barrier. Another learned potential relaxed the lowest again. DFT relaxed 5 of the proposed structures.", "reaction": "Sc(acac)3(g) → Sc(acac)3*", "its_energy_eV": {"covered": {"rev-vdW-DF2": -1.45, "r²SCAN+rVV10": -1.62, "optB88-vdW": -1.81, "RPBE": 2.8, "range": "4.61 eV, 240% of their mean size (0.36 eV without RPBE)", "signs": "differ, but only by RPBE's"}, "clean": {"rev-vdW-DF2": -2.92, "r²SCAN+rVV10": -3.1, "optB88-vdW": -3.14, "RPBE": 0.71}}, "rise_from_the_clean_face_eV": {"rev-vdW-DF2": 1.46, "r²SCAN+rVV10": 1.48, "optB88-vdW": 1.33, "RPBE": 2.08, "range": "0.75 eV, 47% of their mean size (0.15 eV without RPBE)", "signs": "agree"}, "entrance": "PET-MAD pressed the molecule through the layer onto the slab and lifted it off in several ways, and DFT relaxed only the highest point of the lowest one or two, with the height of its centre held and springs that keep its bonds from stretching far, which can raise it. A point whose layer then moved by over 0.8 Å is passed over, so the easiest way in may be lower. It lay 4.3 Å from the slab, and at -0.21 eV against the free molecule in rev-vdW-DF2. So no clear barrier over the gas was seen, but the potential may hide one further in.", "in_rev-vdW-DF2": {"bonded": "C to 1 Sc (×3); O to 1 Al (×2); C to 1 Al and 1 Sc (×2); O to 1 Al and 1 Sc", "bonded_on_the_clean_face": "Sc to 3 Al; C to 1 Sc (×2); O to 1 Al (×2); C to 1 Al and 1 Sc; C to 1 Al; O to 1 Al and 1 Sc; O to 1 Sc", "bonds_to_the_slab_Å": {"C6–Sc(s)": [2.79], "O7–Al(s)": [1.9], "C8–Sc(s)": [2.44], "C10–Al(s)": [2.54], "C10–Sc(s)": [2.61], "O15–Al(s)": [1.87], "C36–Sc(s)": [2.52], "C38–Al(s)": [2.23], "C38–Sc(s)": [2.44], "O43–Al(s)": [1.9], "O43–Sc(s)": [2.32]}, "own_bonds_Å": {"C2–C6": 1.5, "Sc1–O7": 2.23, "C6–O7": 1.38, "C6–C8": 1.38, "C8–C10": 1.46, "C10–C11": 1.53, "Sc1–O15": 2.11, "C10–O15": 1.44, "C16–C20": 1.5, "Sc1–O21": 2.09, "C20–O21": 1.28, "C20–C22": 1.41, "C22–C24": 1.4, "C24–C25": 1.5, "Sc1–O29": 2.07, "C24–O29": 1.28, "C30–C34": 1.5, "Sc1–O35": 2.01, "C34–O35": 1.3, "C34–C36": 1.39, "C36–C38": 1.5, "C38–C39": 1.53, "Sc1–O43": 2.19, "C38–O43": 1.51}, "bader_charge_e": -3.07, "bader_charges_e": {"Sc1": 2.07, "C2": 0.03, "C6": 0.43, "O7": -1.35, "C8": -0.17, "C10": 0.05, "C11": 0.02, "O15": -1.32, "C16": 0.01, "C20": 0.78, "O21": -1.19, "C22": -0.07, "C24": 0.77, "C25": 0.01, "O29": -1.18, "C30": 0.02, "C34": 0.69, "O35": -1.2, "C36": -0.21, "C38": -0.21, "C39": 0.02, "O43": -1.32}, "work_function_eV": {"the_layer_alone": 3.73, "with_it": 3.13}, "to_the_nearest_spectators_Å": ["H12–H(l) 1.99", "H31–H(l) 2.06", "H14–H(l) 2.28"], "structure_Å": "Sc1 0.00 0.00 2.85; C2 -0.08 -4.02 3.03; H3 -0.84 -4.79 3.21; H4 0.79 -4.47 2.53; H5 0.27 -3.63 4.00; C6 -0.63 -2.88 2.23; O7 0.34 -1.96 1.85; C8 -1.97 -2.56 2.23; H9 -2.64 -3.31 2.66; C10 -2.61 -1.32 1.81; C11 -3.65 -0.84 2.82; H12 -4.37 -1.63 3.06; H13 -3.12 -0.56 3.76; H14 -4.19 0.04 2.46; O15 -1.66 -0.26 1.58; C16 3.95 -0.46 4.80; H17 4.27 -0.60 5.85; H18 4.27 0.53 4.44; H19 4.46 -1.22 4.18; C20 2.46 -0.60 4.63; O21 1.97 -0.15 3.54; C22 1.70 -1.23 5.64; H23 2.23 -1.58 6.53; C24 0.31 -1.41 5.59; C25 -0.41 -2.08 6.72; H26 0.26 -2.42 7.51; H27 -1.15 -1.38 7.14; H28 -0.98 -2.94 6.33; O29 -0.42 -1.02 4.61; C30 -2.09 3.56 4.10; H31 -2.14 4.64 3.90; H32 -1.91 3.40 5.17; H33 -3.07 3.11 3.86; C34 -1.00 2.87 3.33; O35 -0.77 1.65 3.71; C36 -0.29 3.51 2.32; H37 -0.42 4.59 2.23; C38 0.93 2.90 1.70; C39 2.10 2.89 2.69; H40 2.43 3.92 2.87; H41 1.77 2.47 3.66; H42 2.95 2.30 2.33; O43 0.56 1.48 1.33; Sc(s) -2.03 -2.91 -0.18; Al(s) 0.89 -2.02 0.04; Al(s) -4.18 -1.00 -0.16; Al(s) -1.55 -0.01 -0.27; Sc(s) -0.77 2.79 -0.04; Al(s) 1.93 3.72 -0.12; Al(s) 1.43 0.76 -0.19; H(l) -5.76 -2.64 2.05; H(l) -2.88 5.44 2.15; H(l) -5.80 1.53 1.85"}, "notes": ["Sc(acac)3* is bound differently on the clean face (Sc to 3 Al; C to 1 Sc (×2); O to 1 Al (×2); C to 1 Al and 1 Sc; C to 1 Al; O to 1 Al and 1 Sc; O to 1 Sc), so the two faces' values are of unlike states."], "run_times": ["a search for a fragment's layers with the learned potential PET-MAD (224 atoms): 5,656 s on 16 vCPUs (AMD EPYC).", "anneals by molecular dynamics, and relaxations with a learned potential, and not DFT (152 atoms): 88 s on one shared H100.", "relaxations with a learned potential, and not DFT, 2 runs (152 to 195 atoms): 1 to 2 s each on one shared H100.", "rev-vdW-DF2 relaxation of a slab in our DFT code, 9 runs (152 to 195 atoms): 91 to 1,434 s each on 16 vCPUs (AMD EPYC, Intel Xeon).", "rev-vdW-DF2 single point on a slab in our DFT code, with a search for lower electronic states, 8 runs (152 to 195 atoms): 104 to 683 s each on 16 vCPUs (AMD EPYC, Intel Xeon).", "a search for a fragment's poses with the learned potential PET-MAD (155 atoms): 2,924 s on 16 vCPUs (AMD EPYC).", "a search for a fragment's poses among spectators with the learned potential PET-MAD (195 atoms): 2,299 s on 16 vCPUs (AMD EPYC).", "r²SCAN+rVV10 single point on a slab in our DFT code, with a search for lower electronic states, 4 runs (152 to 195 atoms): 138 to 511 s each on 16 vCPUs (AMD EPYC, Intel Xeon).", "optB88-vdW single point on a slab in our DFT code, with a search for lower electronic states, 4 runs (152 to 195 atoms): 49 to 153 s each on 16 vCPUs (AMD EPYC, Intel Xeon).", "RPBE single point on a slab in our DFT code, with a search for lower electronic states, 4 runs (152 to 195 atoms): 34 to 80 s each on 16 vCPUs (AMD EPYC, Intel Xeon).", "rev-vdW-DF2 force constants of an adsorbate by finite differences in our DFT code, 8 runs (195 atoms): 786 to 1,871 s each on 16 vCPUs (AMD EPYC, Intel Xeon).", "rev-vdW-DF2 relaxation with a molecule's height held in our DFT code, with the learned potential PET-MAD choosing the steps, 2 runs (195 atoms): 461 to 1,015 s each on 16 vCPUs (AMD EPYC, Intel Xeon)."]}